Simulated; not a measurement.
{"formula": "Sc4N3", "space_group": "R-3m", "property": "surface energy and work function", "of": {"face": "(1 0 -1 1)", "termination": "Sc, with N at 1.02 Å, Sc at 2.07 Å, Sc at 2.77 Å, N at 3.10 Å and N at 3.79 Å beneath it as cut"}, "method": {"name": "r²SCAN on a slab", "program": "dft", "known_error": "In our r²SCAN tests, work functions were 0.2 eV too low on average and up to 0.7 (37 faces of 16 crystals), and five elements' mean surface energies within 21% of measurement; compounds' are untested."}, "notes": ["The surface stress is rough: in our test on one face of a metal, it went from 0.8 to 1.9 N/m with the mesh and the thickness.", "The cut isn't flat, but goes round some atoms.", "The cut breaks 62.1 Sc–Sc (3.11 to 3.51 Å) and 17.7 Sc–N (2.16 to 2.33 Å) bonds per nm², for the two new faces together.", "The slab is bare and stoichiometric. A learned potential (PET-OMat) chose its cut and starting positions, from which r²SCAN relaxed it, with its middle held. A reconstruction may have been missed, and no other thickness was tried."], "values": {"surface_energy_J_per_m2": 2.45, "work_function_eV": 3.02, "tensile_surface_stress_averaged_over_directions_N_per_m": 1.9, "outer_atoms_move_out_from_slab_middle_A": {"Sc": -0.11}}, "structure": {"cell": {"a": 3.207, "c": 31.526}, "sites": [["Sc", "6c", 0, 0, 0.1194], ["Sc", "6c", 0, 0, 0.3729], ["N", "3a", 0, 0, 0], ["N", "6c", 0, 0, 0.249]], "relaxed_in": "r²SCAN", "starting_structure": "a calculated one from the Alexandria database", "slab": {"atoms": 28, "thickness_A": 11.1, "surface_cell": {"a": 3.21, "b": 10.67, "gamma": 98.6}}}, "ground_state": {"method": "r²SCAN", "program": "dft", "energy_above_hull_meV_per_atom": 12, "magnetic_order": "none"}, "run_times": {"this_property": ["The learned potential PET-OMat, first guess at the structure, which DFT may not use (7 atoms): 8 s on 4 vCPUs (Intel Xeon).", "The learned potential PET-OMat, screening and relaxations of candidate slabs, 3 runs (at most 112 atoms): from 43 s (1 face) to 1.9 min (14 faces) on 16 vCPUs (AMD EPYC), summing to 3.6 min.", "r²SCAN relaxation in a fixed cell (7 atoms, 144 k-points, cell with vacuum, 5 steps): 6 s on 4 vCPUs (AMD EPYC 9R45).", "r²SCAN single point, 2 runs (7 atoms): 8 s (289 k-points, cell with vacuum) and 27 s (2,023 k-points) on 4 vCPUs (Intel Xeon 6975P-C).", "r²SCAN relaxation in a fixed cell, 2 runs (28 atoms, 48 k-points, cell with vacuum): 47 s (7 steps) and 2.0 min (6 steps) on 16 vCPUs.", "r²SCAN single point, 2 runs (28 atoms, 102 k-points, cell with vacuum): 45 to 56 s each on 16 vCPUs (AMD EPYC).", "r²SCAN single point, 2 runs (7 atoms, 2,448 k-points): 91 s each on 4 vCPUs (AMD EPYC).", "Together these used 2.4 vCPU-hours.", "These runs were for 3 cuts of its faces together."]}}